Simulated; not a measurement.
{"series": "Guests put into the same voids of amorphous Cu₅₀Zr₅₀, in which only the guest changes", "guest": "In", "host": "amorphous Cu₅₀Zr₅₀", "what": "One extra In atom, put in turn into each cell's roomiest void and the roomiest that lies 4.5 Å or more from that, and the lowest way that was found out of the place in which it comes to rest. That can be the site of a host atom, which it has pushed away. These are single hops, often uphill or with neighbours moving too, and not a path across the film.", "method": "Plane-wave PAW DFT in our DFT code, in neutral cells at the host's own lattice, with a Gaussian smearing of 0.1 eV and no vibrational terms. r²SCAN relaxed the atoms to about 0.025 eV/Å, and ran climbing-image elastic bands to 0.06, at the one k-point (¼, ¼, ¼) and without the program's default test that a top has only one unstable direction. Its energies are single points with a search for lower electronic states, on a shifted 2×2×2 mesh, with a smooth cutoff centred on 510 eV, and are extrapolated to no smearing. PBEsol and RPBE have the same structures, scaled to the host's volume in that functional, with no relaxation or search of their own, so a very low barrier can come out negative. They start from r²SCAN's state, or for a foreign guest from V to Ni afresh, with a moment on it.", "search": "The learned potential PET-MAD-S 1.6 let the guest fall, up to six times, to any lower state that it found within 2 Å or behind a barrier under 0.3 eV. It then pulled it in up to 16 directions until it rested in a well 2 Å or more away, and relaxed up to six of those paths. r²SCAN ran up to four of the lowest. From r²SCAN's start, another learned potential then made bands to up to 32 points around the guest, and r²SCAN ran up to three of the lowest. Where r²SCAN met a lower start, both searches proposed again from there, for up to six rounds in all. r²SCAN's lowest band from the last start that moves the guest 1.8 Å or more is given, with any that ends in a well preferred.", "definitions": "The solution energy is the cell's with the guest, less the host's and that of an atom of the guest's element. Where the host relaxed to a lower state once the guest was taken out, that state is the reference (host_settled_by_eV). The barrier is the path's top over its start, and the top over the element is the sum of those two. Any settling of the glass along the path counts in its top and end. An element's reference is its crystal, relaxed in each functional: body-centred tetragonal In. A rate is (kT/h) exp(−barrier/kT), with that prefactor assumed, for a guest that is already at the start. It ignores the hop back, and so is no rate of diffusion. Neighbours lie within 0.45 Å of the sum of the two covalent radii. Charges and volumes are Bader's, and are null where the program warned of unstable basins at or beside the guest, and for Be, whose charges proved erratic. Moments are Hirshfeld's, and in a host that is otherwise no magnet a small one on the cell alone may be an artefact. atoms_near lists those within 3.6 Å of the guest, by their x, y and z from it in Å. band is at the one k-point, and gives each image's distance of the guest from its start in Å, and its energy in eV. Of the other bands, an unfinished one was usually stopped as too high, so its top is no saddle, and one to no well ends under 0.05 eV below its top. band's_warnings are the program's own codes. estimated_change_at_a_relaxed_volume_eV comes from the pressures and the bulk modulus, and isn't included in any value.", "lab_check": "This missed its check. In 16 scored cases in glasses of metals alone, the main method's mean barrier was on average 48% from the measured activation energy of diffusion (Hahn et al., 1987; Dörner and Mehrer, 1991; Sharma et al., 1994; Faupel et al., 2003; Rigoni et al., 2024), and too low in all, where our mark was 20%. So these single hops' barriers and rates shouldn't be taken for those of long-range diffusion. Changes between guests in one glass were off by a mean of 0.18 eV, or 65% of their measured size, and 8 of the 8 over 0.3 eV had the right sign. Ag's mean barrier in CuZr was 32% over a doubtful measurement that we had set aside beforehand. No solution energy was checked.", "known_errors": "Sites differ, so in nitrides and carbides a case's mean solution energy has a standard error of about 0.24 eV (34% of its typical size), and its mean barrier one of 0.23 eV (18%). In other hosts those are 0.16 eV (26%) and 0.18 eV (16%). A missed path leaves a barrier too high, and a missed site leaves a solution energy too high and usually its barrier too low. A settling of the glass that no run exposed counts as binding, and leaves a solution energy too low. The later rounds of the search lowered the first round's top by over 0.1 eV in 161 of 791 voids. In 5% of hops the motion across the top is chiefly the host's, so the barrier of the guest's own step may differ. In 15 cases, a search twice as hard from another seed moved 90 solution energies by a mean of 0.24 eV (31% of their mean size): 22 down and 14 up by over 0.1 eV, and at worst by 2.0. It moved 88 barriers by a mean of 0.29 eV (22% of their mean size): 22 down and 24 up by over 0.1 eV, and at worst by 2.5. It moved those 15 cases' mean barriers by a mean of 0.16 eV (12% of their mean size). Going from the one k-point to the mesh moved 1309 barriers of voids and vacancies by a mean of 0.05 eV (5% of their mean size), and a 3×3×3 mesh then moved 16 voids' barriers by a mean of 0.02 eV (1% of their mean size). VASP's r²SCAN, on the same structures, differed from 23 barriers by a mean of 0.005 eV (0.5% of their mean size). The test of a top's order left 13 voids' barriers unchanged, 12 of them in metallic glasses. Three more, in trial cells of nitrides, gave no comparison, as the repeat found a lower start. No larger cell was tried.", "the_host": {"cells": "3 periodic cells with no surface, chosen from four or five for a low energy and no strong Bragg peak, though so small a cell can be partly ordered or demixed. Learned potentials quenched them from the melt (NEP89, under 1 GPa, at about 1 and 6 K/ps). The learned PET-MAD-S 1.6 annealed each briefly and kept whichever of 530 or more local disturbances, swaps of unlike atoms among them, lowered it, and r²SCAN relaxed it to about zero stress. Such a glass can still settle further, and a deposited film can be more porous, less pure or crystalline.", "atoms_in_a_cell": {"Cu": 50, "Zr": 50}, "in_r²SCAN_without_spin": {"density_g_cm3": 7.39, "one_cell's_rough_bulk_modulus_GPa": 120, "states_at_the_Fermi_level_per_eV_and_atom": 0.82}}, "over_the_voids": {"solution_energy_eV": {"count": 6, "mean": {"r²SCAN": 0.09, "PBEsol": 0.21, "RPBE": 0.32}, "r²SCAN's_range": [-0.37, 0.46], "r²SCAN's_standard_error": 0.12, "methods'_agreement_beyond_0.05_eV": {"on_each_member's_sign": {"agree": 5, "disagree": 1}, "on_each_pair's_order": {"agree": 14, "disagree": 0, "too_close_to_tell": 1}}}, "barrier_eV": {"count": 6, "mean": {"r²SCAN": 0.85, "PBEsol": 0.73, "RPBE": 0.72}, "r²SCAN's_range": [0.37, 1.93], "r²SCAN's_standard_error": 0.23, "methods'_agreement_beyond_0.05_eV": {"on_each_member's_sign": {"agree": 6, "disagree": 0}, "on_each_pair's_order": {"agree": 13, "disagree": 0, "too_close_to_tell": 2}}}, "top_over_the_element_eV": {"count": 6, "mean": {"r²SCAN": 0.94, "PBEsol": 0.94, "RPBE": 1.03}, "r²SCAN's_range": [0.55, 1.56], "r²SCAN's_standard_error": 0.15, "methods'_agreement_beyond_0.05_eV": {"on_each_member's_sign": {"agree": 6, "disagree": 0}, "on_each_pair's_order": {"agree": 13, "disagree": 0, "too_close_to_tell": 2}}}}, "voids": [{"cell": 1, "solution_energy_eV": {"r²SCAN": 0.27, "PBEsol": 0.4, "RPBE": 0.51}, "barrier_eV": {"r²SCAN": 0.64, "PBEsol": 0.49, "RPBE": 0.43}, "top_over_the_element_eV": {"r²SCAN": 0.92, "PBEsol": 0.89, "RPBE": 0.94}, "log10_of_the_hop's_rate_per_s": {"100 °C": {"r²SCAN": 4.2, "PBEsol": 6.3, "RPBE": 7.1, "spread": 2.9}, "400 °C": {"r²SCAN": 8.3, "PBEsol": 9.5, "RPBE": 10.0, "spread": 1.7}}, "in_r²SCAN": {"start's_distance_from_the_void_Å": 0.7, "at_the_start": {"neighbours": {"Cu": {"count": 2, "shortest_Å": 2.93, "mean_Å": 2.98}, "Zr": {"count": 9, "shortest_Å": 2.84, "mean_Å": 3.04}}, "charge_e": null, "moment_μB": 0.0, "cell's_moment_μB": 1.9, "atoms_near": "Zr 0.29 -0.06 2.82; Zr -1.76 1.41 -1.74; Cu -0.42 2.84 0.58; Zr 2.63 -1.17 0.71; Zr 0.54 -2.54 -1.46; Zr -2.63 -1.38 -0.08; Zr 2.01 0.25 -2.22; Zr 2.00 1.94 1.21; Cu -0.97 -0.85 -2.75; Zr -2.49 1.37 1.62; Cu 1.28 2.83 -1.33; Zr -0.40 -2.96 1.79"}, "host_atoms_displaced_over_1_Å_at_the_start": {"Cu": 1, "Zr": 1}, "rise_in_the_cell's_pressure_on_insertion_GPa": 1.84, "estimated_change_at_a_relaxed_volume_eV": {"solution_energy": -0.15, "barrier": 0.0}, "at_the_top": {"neighbours": {"Cu": {"count": 1, "shortest_Å": 2.84, "mean_Å": 2.84}, "Zr": {"count": 8, "shortest_Å": 2.75, "mean_Å": 3.04}}, "charge_e": -1.32, "volume_Å³": 27.5, "moment_μB": 0.0, "atoms_near": "Zr -0.50 2.54 -0.96; Zr 1.05 -1.68 -1.92; Zr 0.66 0.73 2.66; Cu -0.54 0.44 -2.76; Zr -2.77 -0.64 0.43; Zr -0.04 -2.31 1.91; Zr 2.95 -0.31 0.59; Zr 2.30 1.23 -2.25"}, "moving_most_across_the_top": "the guest", "at_the_end": {"neighbours": {"Cu": {"count": 3, "shortest_Å": 2.56, "mean_Å": 2.72}, "Zr": {"count": 7, "shortest_Å": 2.84, "mean_Å": 3.02}}, "charge_e": -0.96, "volume_Å³": 24.1, "moment_μB": 0.0, "cell's_moment_μB": 0.4}, "jump_Å": 2.89, "neighbours_left_behind": 6, "other_atoms_that_moved_over_1_Å": ["Zr 2.2", "Zr 1.7", "Zr 1.5", "Cu 1.5", "Cu 1.3"], "band": [[0.0, 0.0], [0.2, 0.22], [0.5, 0.31], [1.0], [1.7, 0.48], [2.3, 0.46], [2.7, -0.12], [2.8, 0.42], [3.0, 0.23], [2.9, -0.37], [2.9, -0.66]], "other_bands'_tops_eV": ["0.53", "0.77 (to no well)", "0.94 (unfinished)", "0.95 (unfinished)", "1.08 (unfinished)"], "moved_with_spin": false, "rise_in_the_cell's_pressure_from_start_to_top_GPa": 0.02}}, {"cell": 1, "took_the_site_of_a_host_atom": "Zr", "doubts": ["Some of these results are doubtful; see the notes after them."], "solution_energy_eV": {"r²SCAN": 0.17, "PBEsol": 0.16, "RPBE": 0.34}, "barrier_eV": {"r²SCAN": 0.87, "PBEsol": 0.93, "RPBE": 0.81}, "top_over_the_element_eV": {"r²SCAN": 1.04, "PBEsol": 1.09, "RPBE": 1.14}, "end_over_start_eV": {"r²SCAN": 0.06, "PBEsol": 0.13, "RPBE": 0.07}, "log10_of_the_hop's_rate_per_s": {"100 °C": {"r²SCAN": 1.1, "PBEsol": 0.4, "RPBE": 2.0, "spread": 1.6}, "400 °C": {"r²SCAN": 6.6, "PBEsol": 6.2, "RPBE": 7.1, "spread": 0.9}}, "in_r²SCAN": {"start's_distance_from_the_void_Å": 1.3, "at_the_start": {"neighbours": {"Cu": {"count": 4, "shortest_Å": 2.58, "mean_Å": 2.63}, "Zr": {"count": 8, "shortest_Å": 2.93, "mean_Å": 3.14}}, "charge_e": -0.6, "volume_Å³": 21.8, "moment_μB": 0.0, "cell's_moment_μB": 0.8, "atoms_near": "Cu -1.49 -0.16 -2.09; Cu 1.18 1.89 -1.32; Cu -2.66 0.03 0.20; Cu 1.51 -1.01 2.00; Zr 0.74 -2.81 0.35; Zr 1.72 1.85 1.58; Zr -1.48 -0.99 2.41; Zr 1.29 -0.47 -2.86; Zr -1.81 2.33 -1.18; Zr -1.46 2.15 1.84; Zr 3.22 0.01 -0.33; Zr -2.09 -2.55 -0.95; Cu 0.37 0.46 3.53"}, "host_atoms_displaced_over_1_Å_at_the_start": {"Cu": 3, "Zr": 2}, "rise_in_the_cell's_pressure_on_insertion_GPa": 1.54, "estimated_change_at_a_relaxed_volume_eV": {"solution_energy": -0.11, "barrier": -0.03}, "at_the_top": {"neighbours": {"Cu": {"count": 5, "shortest_Å": 2.52, "mean_Å": 2.72}, "Zr": {"count": 6, "shortest_Å": 2.93, "mean_Å": 3.02}}, "volume_Å³": 21.9, "moment_μB": 0.0, "atoms_near": "Cu 0.61 2.17 -1.13; Cu -0.48 2.42 1.01; Cu -2.34 -0.87 -0.95; Cu 0.75 -1.68 2.16; Cu -0.83 0.64 -2.72; Zr 2.67 -1.20 0.17; Zr 0.70 -1.57 -2.41; Zr -1.02 -2.76 0.50; Zr -2.24 0.41 2.01; Zr 1.36 1.12 2.50; Zr -2.51 1.76 -0.85"}, "moving_most_across_the_top": "Cu, 2.5 Å from the guest", "at_the_end": {"neighbours": {"Cu": {"count": 3, "shortest_Å": 2.57, "mean_Å": 2.78}, "Zr": {"count": 8, "shortest_Å": 2.87, "mean_Å": 3.02}}, "charge_e": -1.07, "volume_Å³": 24.0, "moment_μB": 0.0, "cell's_moment_μB": 0.4}, "jump_Å": 2.25, "neighbours_left_behind": 6, "other_atoms_that_moved_over_1_Å": ["Cu 3.9", "Zr 2.1", "Zr 1.4"], "band": [[0.0, 0.0], [0.3, 0.33], [0.9, 0.52], [0.9, 0.56], [1.2, 0.84], [1.7, 0.56], [1.9, -0.24], [1.9, -0.46], [1.9, -0.25], [2.0, -0.07], [2.2, 0.05]], "band's_warnings": ["neb_end_point"], "other_bands'_tops_eV": ["1.15", "1.15", "1.29 (unfinished)", "1.33 (unfinished)", "1.43 (unfinished)"], "moved_with_spin": false, "rise_in_the_cell's_pressure_from_start_to_top_GPa": 0.2}, "notes_on_the_results": {"doubts": ["Between its ends the band dips 0.5 eV below both, so the barrier isn't that of leaving the lowest state on the way."]}}, {"cell": 2, "doubts": ["Some of these results are doubtful; see the notes after them."], "solution_energy_eV": {"r²SCAN": 0.18, "PBEsol": 0.28, "RPBE": 0.41}, "barrier_eV": {"r²SCAN": 0.37, "PBEsol": 0.13, "RPBE": 0.14}, "top_over_the_element_eV": {"r²SCAN": 0.55, "PBEsol": 0.41, "RPBE": 0.55}, "end_over_start_eV": {"r²SCAN": 0.39, "PBEsol": 0.22, "RPBE": 0.16}, "log10_of_the_hop's_rate_per_s": {"100 °C": {"r²SCAN": 7.8, "PBEsol": 11.2, "RPBE": 11.0, "spread": 3.4}, "400 °C": {"r²SCAN": 10.3, "PBEsol": 12.2, "RPBE": 12.1, "spread": 1.9}}, "in_r²SCAN": {"start's_distance_from_the_void_Å": 1.2, "at_the_start": {"neighbours": {"Cu": {"count": 3, "shortest_Å": 2.58, "mean_Å": 2.75}, "Zr": {"count": 8, "shortest_Å": 2.87, "mean_Å": 3.12}}, "charge_e": -0.82, "volume_Å³": 24.6, "moment_μB": 0.0, "cell's_moment_μB": 2.4, "atoms_near": "Cu -0.91 -1.12 2.14; Cu -1.20 -0.66 -2.36; Zr 1.91 -1.40 -1.62; Cu -0.69 -2.71 -0.86; Zr -1.48 1.41 2.12; Zr 0.17 1.74 -2.41; Zr 1.47 2.48 0.85; Zr -2.80 -1.28 -0.18; Zr 1.60 -0.26 2.82; Zr 0.86 -2.93 1.18; Zr -2.70 2.02 -0.98"}, "host_atoms_displaced_over_1_Å_at_the_start": {"Zr": 1}, "rise_in_the_cell's_pressure_on_insertion_GPa": 1.64, "estimated_change_at_a_relaxed_volume_eV": {"solution_energy": -0.12, "barrier": 0.04}, "at_the_top": {"neighbours": {"Cu": {"count": 5, "shortest_Å": 2.48, "mean_Å": 2.65}, "Zr": {"count": 7, "shortest_Å": 2.93, "mean_Å": 3.28}}, "charge_e": null, "moment_μB": 0.0, "cell's_moment_μB": 0.7, "atoms_near": "Cu 0.25 0.50 -2.42; Cu 1.37 -2.15 0.29; Cu 1.27 -0.29 2.30; Cu -1.44 0.21 2.21; Cu -1.00 -2.74 -0.21; Zr -2.90 0.10 -0.40; Zr 3.02 0.22 0.16; Zr 0.44 2.27 2.12; Zr -1.15 2.98 -0.80; Zr 1.86 -1.64 -2.43; Zr 1.73 2.59 -1.57; Zr -0.29 -2.30 2.72"}, "moving_most_across_the_top": "Cu, 3.7 Å from the guest", "at_the_end": {"neighbours": {"Cu": {"count": 7, "shortest_Å": 2.55, "mean_Å": 2.76}, "Zr": {"count": 5, "shortest_Å": 2.95, "mean_Å": 3.32}}, "charge_e": null, "moment_μB": 0.0, "cell's_moment_μB": 1.5}, "jump_Å": 2.69, "neighbours_left_behind": 5, "other_atoms_that_moved_over_1_Å": ["Zr 2.4", "Cu 2.3", "Cu 2.2", "Zr 2.0", "Cu 1.0"], "band": [[0.0, 0.0], [0.5, 0.1], [0.8, 0.28], [1.0, 0.52], [1.2, 0.56], [1.5, 0.45], [1.8, 0.55], [2.0], [2.1, 0.59], [2.5], [2.7, 0.57]], "other_bands'_tops_eV": ["0.95", "1.07", "2.42", "1.61 (unfinished)", "1.72 (unfinished)"], "moved_with_spin": false, "rise_in_the_cell's_pressure_from_start_to_top_GPa": -0.3}, "notes_on_the_results": {"doubts": ["The end lies under 0.05 eV below the top, on the band or in the single points, so the guest may fall straight back."]}}, {"cell": 2, "solution_energy_eV": {"r²SCAN": 0.46, "PBEsol": 0.61, "RPBE": 0.63}, "barrier_eV": {"PBEsol": 0.43, "RPBE": 0.47}, "top_over_the_element_eV": {"r²SCAN": 1.04, "PBEsol": 1.03, "RPBE": 1.1}, "end_over_start_eV": {"r²SCAN": 0.16, "PBEsol": 0.01, "RPBE": 0.14}, "log10_of_the_hop's_rate_per_s": {"100 °C": {"r²SCAN": 5.0, "PBEsol": 7.1, "RPBE": 6.5, "spread": 2.1}, "400 °C": {"r²SCAN": 8.8, "PBEsol": 10.0, "RPBE": 9.6, "spread": 1.2}}, "in_r²SCAN": {"start's_distance_from_the_void_Å": 1.1, "at_the_start": {"neighbours": {"Cu": {"count": 8, "shortest_Å": 2.64, "mean_Å": 2.9}, "Zr": {"count": 6, "shortest_Å": 2.95, "mean_Å": 3.09}}, "charge_e": -0.28, "volume_Å³": 20.5, "moment_μB": 0.0, "cell's_moment_μB": 3.5, "atoms_near": "Cu 1.48 -0.14 -2.18; Cu -0.25 2.61 0.58; Cu -2.40 0.96 0.94; Cu 2.03 -1.09 1.79; Cu -2.42 -1.62 0.45; Zr -0.89 -2.19 -1.76; Zr -0.82 -0.90 2.69; Cu -0.19 -2.85 0.92; Cu -1.87 2.20 -1.01; Zr 1.25 1.62 2.35; Zr 2.73 1.54 -0.20; Zr 0.35 2.21 -2.25; Cu -2.73 0.03 -1.63; Zr 2.16 -2.27 -0.71"}, "host_atoms_displaced_over_1_Å_at_the_start": {"Cu": 1, "Zr": 1}, "rise_in_the_cell's_pressure_on_insertion_GPa": 1.64, "estimated_change_at_a_relaxed_volume_eV": {"solution_energy": -0.12, "barrier": 0.01}, "at_the_top": {"neighbours": {"Cu": {"count": 5, "shortest_Å": 2.51, "mean_Å": 2.65}, "Zr": {"count": 6, "shortest_Å": 2.82, "mean_Å": 3.04}}, "charge_e": -0.52, "volume_Å³": 20.7, "moment_μB": 0.0, "cell's_moment_μB": 1.4, "atoms_near": "Cu -0.30 -0.49 -2.44; Cu 0.35 -1.68 1.86; Cu -2.43 0.01 -1.00; Cu 2.50 -0.62 -0.72; Zr 1.25 2.47 -0.55; Cu -2.01 2.05 0.37; Zr -0.22 1.85 2.22; Zr 0.45 -2.75 -0.82; Zr -2.28 -0.85 1.78; Zr -1.19 2.09 -2.18; Zr 2.56 0.02 2.16"}, "moving_most_across_the_top": "Zr, 2.8 Å from the guest", "at_the_end": {"neighbours": {"Cu": {"count": 6, "shortest_Å": 2.56, "mean_Å": 2.85}, "Zr": {"count": 7, "shortest_Å": 2.88, "mean_Å": 3.16}}, "charge_e": -0.42, "volume_Å³": 21.8, "moment_μB": 0.0, "cell's_moment_μB": 2.5}, "jump_Å": 2.4, "neighbours_left_behind": 5, "other_atoms_that_moved_over_1_Å": ["Cu 2.3", "Zr 2.2", "Zr 1.2", "Zr 1.2"], "band": [[0.0, 0.0], [0.1, 0.05], [0.4, 0.11], [0.6, 0.19], [0.8, 0.32], [1.2, 0.45], [1.5, 0.5], [1.7, 0.55], [1.9, 0.47], [2.2, 0.28], [2.4, 0.19]], "other_bands'_tops_eV": ["0.77", "0.77", "1.71 (unfinished)", "1.87 (unfinished)"], "moved_with_spin": false, "rise_in_the_cell's_pressure_from_start_to_top_GPa": -0.06}}, {"cell": 3, "took_the_site_of_a_host_atom": "Zr", "solution_energy_eV": {"r²SCAN": -0.37, "PBEsol": -0.25, "RPBE": -0.12}, "barrier_eV": {"r²SCAN": 1.93, "PBEsol": 1.94, "RPBE": 1.85}, "top_over_the_element_eV": {"r²SCAN": 1.56, "PBEsol": 1.68, "RPBE": 1.73}, "end_over_start_eV": {"r²SCAN": 1.46, "PBEsol": 1.5, "RPBE": 1.46}, "log10_of_the_hop's_rate_per_s": {"100 °C": {"r²SCAN": -13.2, "PBEsol": -13.3, "RPBE": -12.1, "spread": 1.2}, "400 °C": {"r²SCAN": -1.3, "PBEsol": -1.4, "RPBE": -0.7, "spread": 0.7}}, "in_r²SCAN": {"start's_distance_from_the_void_Å": 2.6, "at_the_start": {"neighbours": {"Cu": {"count": 2, "shortest_Å": 2.64, "mean_Å": 2.66}, "Zr": {"count": 8, "shortest_Å": 2.86, "mean_Å": 3.07}}, "charge_e": null, "moment_μB": 0.0, "cell's_moment_μB": 0.5, "atoms_near": "Cu -2.03 -1.39 0.97; Cu -2.39 0.53 -1.10; Zr -0.64 0.90 2.64; Zr 0.74 1.17 -2.55; Zr 1.93 -1.54 -1.69; Zr 2.30 1.95 -0.45; Zr -1.18 -1.76 -2.25; Zr 2.44 -0.95 1.70; Zr 0.28 -3.09 0.41; Cu -2.36 2.00 0.99; Cu 1.97 1.56 2.24; Cu -0.21 -2.00 2.75; Zr -1.14 3.02 -1.08"}, "host_atoms_displaced_over_1_Å_at_the_start": {"Cu": 1, "Zr": 3}, "rise_in_the_cell's_pressure_on_insertion_GPa": 1.59, "estimated_change_at_a_relaxed_volume_eV": {"solution_energy": -0.11, "barrier": -0.07}, "at_the_top": {"neighbours": {"Cu": {"count": 4, "shortest_Å": 2.59, "mean_Å": 2.74}, "Zr": {"count": 6, "shortest_Å": 2.87, "mean_Å": 3.0}}, "charge_e": -0.72, "volume_Å³": 23.8, "moment_μB": 0.0, "atoms_near": "Cu -2.54 -0.51 -0.03; Cu -0.97 -0.63 -2.32; Cu -1.56 -0.16 2.28; Zr -0.96 2.29 1.43; Zr 2.40 0.10 1.62; Zr -0.68 -2.88 0.03; Zr 2.34 1.71 -0.60; Zr 1.51 -1.52 -2.09; Cu 0.64 1.21 -2.67; Zr -2.11 1.80 -1.81"}, "moving_most_across_the_top": "the guest", "at_the_end": {"neighbours": {"Cu": {"count": 4, "shortest_Å": 2.58, "mean_Å": 2.76}, "Zr": {"count": 7, "shortest_Å": 2.87, "mean_Å": 3.04}}, "charge_e": -0.83, "volume_Å³": 23.4, "moment_μB": 0.0, "cell's_moment_μB": 0.5}, "jump_Å": 3.07, "neighbours_left_behind": 5, "other_atoms_that_moved_over_1_Å": ["Zr 1.8", "Cu 1.8", "Cu 1.7", "Cu 1.7", "Cu 1.6", "Zr 1.6", "Cu 1.4", "Zr 1.4", "Cu 1.2", "Cu 1.1", "Cu 1.1", "Zr 1.1", "Zr 1.1", "Zr 1.0"], "band": [[0.0, 0.0], [0.2, 0.18], [0.3, 0.48], [0.3, 0.51], [0.6, 0.59], [0.8, 0.89], [1.2, 1.27], [1.8, 1.68], [2.4, 1.92], [2.9, 1.74], [3.1, 1.53]], "other_bands'_tops_eV": ["2.34", "2.30 (unfinished)", "2.37 (unfinished)", "2.47 (unfinished)", "4.26 (unfinished)"], "moved_with_spin": false, "rise_in_the_cell's_pressure_from_start_to_top_GPa": 0.4}}, {"cell": 3, "solution_energy_eV": {"r²SCAN": -0.16, "PBEsol": 0.07, "RPBE": 0.14}, "barrier_eV": {"r²SCAN": 0.71, "PBEsol": 0.48, "RPBE": 0.61}, "top_over_the_element_eV": {"r²SCAN": 0.56, "PBEsol": 0.55, "RPBE": 0.75}, "end_over_start_eV": {"r²SCAN": 0.49, "PBEsol": 0.19, "RPBE": 0.26}, "log10_of_the_hop's_rate_per_s": {"100 °C": {"r²SCAN": 3.2, "PBEsol": 6.4, "RPBE": 4.7, "spread": 3.2}, "400 °C": {"r²SCAN": 7.8, "PBEsol": 9.5, "RPBE": 8.6, "spread": 1.7}}, "in_r²SCAN": {"start's_distance_from_the_void_Å": 1.2, "at_the_start": {"neighbours": {"Cu": {"count": 3, "shortest_Å": 2.7, "mean_Å": 2.83}, "Zr": {"count": 8, "shortest_Å": 2.86, "mean_Å": 3.08}}, "charge_e": null, "moment_μB": 0.0, "cell's_moment_μB": 0.8, "atoms_near": "Cu -0.86 2.07 -1.51; Cu -0.91 1.06 2.37; Zr 0.40 0.05 -2.84; Zr 2.02 0.39 2.02; Zr -2.88 0.67 -0.05; Zr 1.23 -2.73 0.15; Zr -1.41 -1.71 2.07; Cu -0.76 2.84 0.78; Zr 1.74 2.47 -0.72; Zr -1.95 -2.39 -1.03; Cu 0.41 -2.52 -2.43; Zr 3.41 -0.28 -0.88; Cu -2.33 0.35 -2.67"}, "host_atoms_displaced_over_1_Å_at_the_start": {"Cu": 2, "Zr": 3}, "rise_in_the_cell's_pressure_on_insertion_GPa": 1.8, "estimated_change_at_a_relaxed_volume_eV": {"solution_energy": -0.15, "barrier": 0.05}, "at_the_top": {"neighbours": {"Cu": {"count": 3, "shortest_Å": 2.63, "mean_Å": 2.74}, "Zr": {"count": 6, "shortest_Å": 2.78, "mean_Å": 2.89}}, "charge_e": -1.03, "volume_Å³": 24.1, "moment_μB": 0.0, "cell's_moment_μB": 1.8, "atoms_near": "Cu -1.32 1.26 -1.89; Zr -1.26 -2.43 -0.49; Cu 0.20 2.70 -0.65; Zr -1.94 1.60 1.19; Cu 1.28 -1.77 -1.75; Zr 1.75 0.90 -2.02; Zr 2.06 -1.85 0.87; Zr 1.86 1.28 1.96; Zr -0.40 -1.13 2.85"}, "moving_most_across_the_top": "the guest", "at_the_end": {"neighbours": {"Cu": {"count": 3, "shortest_Å": 2.67, "mean_Å": 2.81}, "Zr": {"count": 9, "shortest_Å": 2.86, "mean_Å": 3.15}}, "charge_e": -0.84, "volume_Å³": 24.0, "moment_μB": 0.0, "cell's_moment_μB": 2.1}, "jump_Å": 2.23, "neighbours_left_behind": 5, "other_atoms_that_moved_over_1_Å": ["Zr 2.0", "Zr 1.7", "Cu 1.4", "Zr 1.2", "Cu 1.2", "Cu 1.1", "Cu 1.0"], "band": [[0.0, 0.0], [0.1, 0.16], [0.3, 0.33], [0.6, 0.4], [1.5], [2.0, 0.56], [2.2, 0.46]], "other_bands'_tops_eV": ["2.28", "1.39 (unfinished)", "1.75 (unfinished)", "1.99 (unfinished)"], "moved_with_spin": false, "rise_in_the_cell's_pressure_from_start_to_top_GPa": -0.34}}], "run_times": ["a search for paths on the learned potential PET-MAD-S 1.6 (101 atoms): 3,398 s on 16 vCPUs (Intel Xeon).", "r²SCAN relaxations and elastic bands in our DFT code, for a guest in a void, 12 runs (101 atoms): 51 to 129 s each on one H100.", "searches for saddles and their ends with a learned potential, and not DFT, 6 runs (101 atoms): 32 to 150 s each on one shared H100.", "searches for lower electronic states, and single points in r²SCAN, PBEsol and RPBE, in our DFT code, 7 runs (100 to 101 atoms): 48 to 330 s each on one H100.", "r²SCAN relaxation of an element's crystal in our DFT code (1 atoms): 19 s on 8 vCPUs (AMD EPYC).", "PBEsol relaxation of an element's crystal in our DFT code (1 atoms): 16 s on 8 vCPUs (AMD EPYC).", "RPBE relaxation of an element's crystal in our DFT code (1 atoms): 20 s on 8 vCPUs (AMD EPYC).", "searches for lower electronic states, and single points in r²SCAN, PBEsol and RPBE, in our DFT code, 2 runs (100 atoms): 63 to 140 s each on one H200."]}